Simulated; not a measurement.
{"formula": "ZnInGaSe2S2", "space_group": "C2", "property": "phonon spectrum", "method": {"name": "harmonic phonons by finite displacements in r²SCAN", "program": "The DFT code for the forces and phonopy 4.13 for the dynamical matrices, with our own scripts for the force constants, their interpolation and the sums", "known_error": "In our tests of r²SCAN on insulators without moments, the highest optical frequency at Γ, without any longitudinal shift, was typically 1.3% from the measured one (91 crystals) and the entropy at 298 K 1.2% (62), with nine in ten within about 6 and 4%, but one soft polar mode was 30% too low. Those tests had phonopy's usual interpolation, and not this one, which hasn't been tested against measurement. It's least sure for the softest sound waves, which it can make too stiff or too soft, and so for the displacements, above all in layers, chains or molecules."}, "notes": ["The force constants are from frozen waves at 6 distinct wavevectors, on a superlattice that is at least 11 Å across.", "The LO–TO splitting is from Born charges and ε∞ found by perturbation theory with r²SCAN.", "The optical frequencies at Γ are without the shift of the longitudinal modes.", "The sums over the modes are given whether or not the crystal survives to each temperature, and leave out anharmonicity and thermal expansion.", "An instability between the calculated wavevectors could be missed, as could a weak one to a uniform strain.", "The Debye temperature is that of a Debye spectrum with the same mean frequency, and can lie far from the usual one, which rests on the sound waves.", "Wavevectors q are in the reciprocal axes of the conventional cell. After ≡ comes the shortest equivalent one.", "The remaining notes are on the crystal's structure and ground state.", "The gap in r²SCAN is typically 20 to 30% too narrow, by our tests."], "structure": {"cell": {"a": 7.875, "b": 10.731, "c": 5.643, "beta": 134.23}, "sites": [["Zn", "2a", 0, 0, 0], ["In", "2a", 0, 0.5042, 0], ["Ga", "2b", 0, 0.7602, 0.5], ["Se", "4c", 0.2279, 0.1433, 0.4767], ["S", "4c", 0.2326, 0.8715, 0.9844]], "relaxed_in": "r²SCAN", "starting_structure": "a calculated one from the Open Quantum Materials Database"}, "values": {"has_imaginary_modes": false, "highest_frequency_cm-1": 354, "optical_frequencies_at_gamma_cm-1": [75, 84, 94, 100, 112, 129, 180, 187, 204, 210, 211, 243, 245, 255, 297, 320, 323, 336], "highest_longitudinal_frequency_at_gamma_cm-1": 354, "frequencies_at_zone_boundary_cm-1": {"q = (0, 0, 1/2)": [44, 52, 64, 72, 80, 82, 92, 97, 158, 185, 186, 197, 200, 211, 251, 257, 261, 296, 319, 332, 337], "q = (1/2, 1/2, 1/2)": [45, 64, 72, 79, 85, 90, 97, 109, 131, 168, 184, 200, 211, 219, 238, 246, 266, 308, 322, 329, 345], "q = (1/2, 1/2, 0)": [46, 64, 71, 79, 85, 88, 101, 106, 130, 173, 177, 203, 209, 218, 235, 250, 267, 311, 318, 330, 345], "q = (1, 0, 1/2)": [46, 53, 58, 61, 71, 88, 103, 120, 131, 174, 189, 209, 211, 226, 239, 240, 255, 294, 328, 337, 338], "q = (1, 0, 0) ≡ (0, 1, 0)": [58, 62, 69, 73, 79, 87, 89, 111, 119, 161, 190, 208, 208, 222, 249, 255, 260, 306, 315, 336, 350]}, "dispersion_cm-1": {"(ζ, 0, 0)": {"ζ = 0": [0, 0, 0, 76, 84, 97, 100, 112, 129, 180, 191, 204, 211, 217, 243, 247, 262, 312, 320, 323, 352], "ζ = 1/4*": [35, 37, 48, 74, 84, 95, 102, 105, 131, 178, 187, 203, 209, 218, 241, 246, 264, 312, 318, 326, 349], "ζ = 1/2*": [54, 59, 67, 71, 87, 91, 101, 105, 131, 175, 177, 204, 210, 217, 238, 248, 266, 313, 317, 330, 345], "ζ = 3/4*": [60, 63, 68, 77, 79, 85, 97, 110, 124, 165, 187, 203, 214, 217, 243, 253, 262, 309, 317, 335, 344], "ζ = 1": [58, 62, 69, 73, 79, 87, 89, 111, 119, 161, 190, 208, 208, 222, 249, 255, 260, 306, 315, 336, 350]}, "(0, ζ, 0)": {"ζ = 0": [0, 0, 0, 75, 84, 94, 100, 112, 133, 181, 187, 204, 210, 231, 245, 245, 255, 297, 322, 336, 350], "ζ = 1/4*": [19, 20, 29, 76, 83, 93, 98, 112, 131, 178, 188, 205, 210, 229, 246, 247, 256, 298, 321, 336, 350], "ζ = 1/2*": [37, 38, 55, 77, 78, 89, 94, 110, 127, 172, 189, 206, 209, 225, 248, 251, 257, 301, 319, 336, 350], "ζ = 3/4*": [52, 54, 71, 76, 80, 82, 89, 111, 122, 165, 190, 207, 209, 223, 249, 254, 259, 305, 316, 336, 350], "ζ = 1": [58, 62, 69, 73, 79, 87, 89, 111, 119, 161, 190, 208, 208, 222, 249, 255, 260, 306, 315, 336, 350]}, "(0, 0, ζ)": {"ζ = 0": [0, 0, 0, 75, 84, 97, 102, 113, 129, 180, 191, 204, 211, 232, 243, 248, 255, 297, 320, 323, 354], "ζ = 1/8*": [21, 29, 37, 75, 80, 96, 101, 107, 135, 177, 187, 205, 210, 229, 246, 248, 256, 298, 321, 323, 353], "ζ = 1/4*": [37, 54, 64, 69, 77, 88, 96, 102, 146, 172, 185, 203, 209, 222, 248, 250, 258, 297, 321, 325, 348], "ζ = 3/8*": [44, 60, 64, 74, 79, 81, 90, 100, 156, 174, 189, 198, 205, 215, 250, 255, 260, 297, 320, 328, 342], "ζ = 1/2": [44, 52, 64, 72, 80, 82, 92, 97, 158, 185, 186, 197, 200, 211, 251, 257, 261, 296, 319, 332, 337]}}, "density_of_states": {"bin_width_cm-1": 20, "percent_of_modes": [0, 1, 8, 12, 12, 6, 4, 1, 5, 5, 12, 3, 9, 4, 1, 5, 9, 4]}, "mean_frequency_cm-1": 180, "mean_frequency_by_element_cm-1": {"Zn": 143, "In": 126, "Ga": 181, "Se": 153, "S": 254}, "debye_temperature_of_the_mean_frequency_K": 346, "widest_gap_cm-1": 27, "branch_groups": [{"branches": 17, "range_cm-1": [0, 267], "kinetic_energy_percent": {"Se": 35, "Zn": 17, "In": 17, "S": 16, "Ga": 15}}, {"branches": 4, "range_cm-1": [294, 354], "kinetic_energy_percent": {"S": 82, "Ga": 10}}], "zero_point_energy_meV_per_atom": 33.6, "vibrational_free_energy_meV_per_atom": {"50 K": 33, "100 K": 28, "200 K": 9, "298 K": -21, "600 K": -156, "1000 K": -394}, "vibrational_entropy_J_per_K_mol_atoms": {"50 K": 4.5, "100 K": 12.2, "200 K": 24.9, "298 K": 33.8, "600 K": 50.5, "1000 K": 63.1}, "isochoric_heat_capacity_J_per_K_mol_atoms": {"50 K": 7.7, "100 K": 14.9, "200 K": 21.2, "298 K": 23.1, "600 K": 24.5, "1000 K": 24.8}, "isochoric_specific_heat_at_298_K_J_per_g_K": 0.342, "mean_on_site_force_constant_N_per_m": {"Zn": 99, "In": 151, "Ga": 172, "Se": 132, "S": 138}, "rms_displacement_along_one_axis_at_298_K_Å": {"Zn": 0.114, "In": 0.107, "Ga": 0.105, "Se": 0.104, "S": 0.106}, "rms_displacement_along_one_axis_at_0_K_Å": {"Zn": 0.049, "In": 0.041, "Ga": 0.045, "Se": 0.044, "S": 0.053}, "rms_displacement_by_axis_at_298_K_Å": {"Zn": {"a": 0.111, "b": 0.117, "c": 0.111}, "In": {"a": 0.103, "b": 0.113, "c": 0.105}, "Ga": {"a": 0.107, "b": 0.096, "c": 0.11}, "Se": {"a": 0.108, "b": 0.106, "c": 0.106}, "S": {"a": 0.098, "b": 0.105, "c": 0.105}}}, "ground_state": {"method": "r²SCAN", "program": "dft", "energy_above_hull_meV_per_atom": 18, "magnetic_order": "none"}, "notes_on_the_results": {"notes": ["For the interpolation, each force constant, apart from the dipoles' part, which is summed by Ewald's method, is shared among its pair's periodic images, with weights that fall as the seventh power of their distance, and the shares are then adjusted to meet Born and Huang's conditions of rotational invariance and zero stress. That leaves the modes at the superlattice's own wavevectors as they were calculated.", "The zone's boundary is listed only where a wave doubles the cell. The softest mode there has 38% of its kinetic energy on Se, 27% on In, 17% on Ga and 12% on Zn.", "The dispersion's lines are in the reciprocal axes of the conventional cell, and run from Γ up to the wave that doubles the primitive cell. A point with * is interpolated, which is least sure for the lowest branches, and can make a real mode imaginary, or an imaginary one real. At ζ = 0 the longitudinal modes have their shift for that direction."]}, "run_times": {"this_property": ["r²SCAN single point, 103 runs: from 16 s (7 atoms, 128 k-points) to 50 s (14 atoms, 64 k-points) on 4 vCPUs (AMD EPYC), summing to 57 min.", "r²SCAN DFPT permittivity and Born charges with their ground state (7 atoms, 96 k-points, further k-points of its own for the field's response): 32 s on 16 vCPUs (AMD EPYC).", "phonopy, phonon spectrum and thermal properties from given force constants (7 atoms): 3 s on 4 vCPUs (AMD EPYC).", "phonopy, phonon spectrum and thermal properties from given force constants (7 atoms): 16 s on 1 vCPU (Intel Xeon).", "phonopy, phonon density of states from given force constants (7 atoms): 7 s on 1 vCPU (Intel Xeon).", "phonopy, phonon dispersion from given force constants (7 atoms): 1 s on 1 vCPU (Intel Xeon).", "Together these used 4.0 vCPU-hours."]}}